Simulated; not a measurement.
{"formula": "K2Zr(BO3)2", "space_group": "R-3m", "property": "Bader charges", "method": {"name": "r²SCAN, with Bader's analysis of the density", "program": "our DFT code", "known_error": "In our tests on over 100 crystals, our DFT code's and VASP's mean charges of an element differed by 0.01 e in the median, and by about 0.3 e at most, in perchlorates, where our DFT code's match a calculation with all the electrons."}, "notes": ["A Bader charge is not an oxidation state: in a salt it's usually smaller, and in an alloy it also counts how the atoms share the space.", "Our own script averages the atoms' charges, and gives any maximum of the density on a bond between two like atoms of a non-metal or metalloid to those atoms.", "The remaining notes are on the crystal's structure and ground state.", "The gap in r²SCAN is typically 20 to 30% too narrow, by our tests."], "values": {"mean_charges_e": {"K": 0.86, "Zr": 2.75, "B": 2.41, "O": -1.55}, "mean_basin_volumes_Å3": {"K": 17.6, "Zr": 10.0, "B": 1.6, "O": 15.5}}, "structure": {"cell": {"a": 5.297, "c": 17.456}, "sites": [["K", "6c", 0, 0, 0.21], ["Zr", "3a", 0, 0, 0], ["B", "6c", 0, 0, 0.404], ["O", "18h", 0.15, 0.85, 0.5955]], "relaxed_in": "r²SCAN", "starting_structure": "a measured one from the Crystallography Open Database"}, "ground_state": {"method": "r²SCAN", "program": "our DFT code", "energy_above_hull_meV_per_atom": 0, "magnetic_order": "none"}, "run_times": {"this_property": ["Our DFT code, r²SCAN single point with Bader charges (11 atoms, 245 k-points): 12 s on 4 vCPUs (AMD EPYC)."]}}